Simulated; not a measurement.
{"material": "HfO2 with Y on 6.25% of the cation sites and W on 3.12% of the cation sites, stress-free", "series": ["Fluorite oxides with 2 Y on cation sites and 1 W on cation sites, in a cell of 32 formula units, stress-free: the host changes", "HfO2 with 2 X on cation sites and 1 W on cation sites, in a cell of 32 formula units, stress-free: the element X changes", "HfO2 with 2n Y on cation sites and n W on cation sites, in a cell of 32 formula units, stress-free: the number n changes"], "method": "Plane-wave PAW DFT in our DFT code, with static nuclei, in a neutral periodic cell of 32 formula units, Hf29Y2WO64. Structures were searched with the learned potential PET-MAD, which also proposed the steps, and relaxed on r²SCAN+rVV10's forces at the k-point (¼, ¼, ¼). Values in r²SCAN, PBEsol and LDA are each relaxed again in that functional, on its own lattice, and HSE06's are single points on the r²SCAN+rVV10 structures. Energies, gaps and charges are taken on four k-points that include Γ, after a search for lower electronic states, which also tries spin in the main method, and in the others if the gap is narrow. A gap is between the last filled and the first empty level there, a defect's included. The smooth cutoff is centred at 570 eV, or 510 eV in HSE06. The cell's edges are free and its angles held. The polar phase's long axis is a, its polar and spacer layers alternate along b, and its polar axis is c. Space groups are those of the pure oxides. The starting state was tested for a plateau by relaxing its atoms further, towards 0.001 eV/Å, and then its cell if they moved, and any fall of over 0.5 meV per formula unit was kept. The reversed states and any minimum on a route weren't tested so. The cations are in one fixed quasi-random arrangement. Coordinations are Hoppe's effective ones, with their weighted bond lengths. The dopants' and vacancies' sites aren't searched again in the reversed state, so it can differ in energy. Uniform reversal is a climbing elastic band on which the rows of anions along c are held in step, as is the ions' net shift along a and b. The atoms are otherwise free. A barrier is its top over the starting state. That top wasn't tested for a second unstable direction, so a lower way may lie beside it. The polarisation is half the charge that a reversal moves along c, by Berry phases. Those phases, and the images' and the reversed state's energies, are at (¼, ¼, ¼). The steepest slope is the field along c at which the band's own path would run downhill throughout. Nothing is relaxed in a field, so it only estimates the intrinsic coercive field. Real films switch by nuclei and moving walls, at lower fields. The free path holds no atoms, and its barrier depends on the cell's size. It was searched with PET-MAD, on which its way between the saddles rests. The other methods have only the saddle that is highest in the main one.", "known_errors": ["The checks against measurements give mean differences, for r²SCAN+rVV10 unless another method is named. Our marks were set beforehand. A value's is in brackets, and changes between compositions or stresses have to be within 50% of their size, with 80% going the right way.", "The polarisation by the tetragonal route, against spontaneous ones inferred from Y-doped HfO2 films: 12% off on 3 values (mark 20%). This met our marks.", "That polarisation, against √3 times the remanent one of (111) HfO2 films with Ce, Y or Zr: 2.1 times as large on 5 values (mark 20%); the changes are 46% off; 2 of 2 go the right way. This missed our marks. A remanent value counts only the part of a film that is polar and switches.", "The steepest slope of a uniform reversal's energy against its polarisation, on the route where it's least, against the coercive fields along c of (111) HfO2 films with Ce, Y or Zr: 7.7 times as large on 5 values (mark 50%). This missed our marks. Films switch by nuclei and moving walls.", "Barriers have no measured values. Other dopants weren't checked, nor the effects of vacancies or strain.", "VASP's r²SCAN+rVV10 differs by 4% on 22 barriers (of 74 meV per formula unit on average).", "In undoped crystals, on 24 barriers (of 106 meV per formula unit on average), the differences from the RPA are 5% for r²SCAN+rVV10, 7% for r²SCAN, 5% for PBEsol, 9% for LDA and 12% for HSE06.", "The free path is searched twice, the second time harder, and the lower sound one is kept. ", "Our DFT code warns that the Berry phases' mesh is coarse, but 2×2×4 k-points changed 15 polarisations by 0.3% at most.", "Another quasi-random arrangement of the dopants changed 48 uniform barriers by 11% on average, and 37 meV per formula unit at most."], "starting_state": {"r²SCAN+rVV10": {"a_b_c_A": [5.244, 5.033, 5.059], "volume_per_cation_site_A3": 33.38, "by_element": {"Y": {"coordination": 6.7, "bond_A": 2.257, "bader_charge_e": 2.25}, "Hf": {"coordination": 6.7, "bond_A": 2.131, "bader_charge_e": 2.73}, "W": {"coordination": 6.3, "bond_A": 1.97, "bader_charge_e": 3.14}, "O": {"coordination": 3.3, "bond_A": 2.126, "bader_charge_e": -1.36}}, "mean_anion_shifts_from_fluorite_A": {"tetragonal_along_a": 0.351, "polar_along_c": 0.284, "antipolar_along_c": 0.283}}, "gap_eV": {"r²SCAN+rVV10": 2.88, "HSE06": 3.94}}, "uniform_reversal": {"by the tetragonal structure": {"motion": "The threefold oxygens go back through their fluorite sites, and the same layers end polar.", "barrier_meV_per_formula_unit": {"r²SCAN+rVV10": 64.3, "r²SCAN": 61.8, "PBEsol": 60.1, "LDA": 60.3, "HSE06": 58.5}, "polarisation_uC_per_cm2": {"r²SCAN+rVV10": 53.1, "r²SCAN": 50.9, "PBEsol": 53.3, "LDA": 55.9}, "steepest_slope_as_a_field_there_and_back_MV_per_cm": {"r²SCAN+rVV10": [14.5, 15.9], "PBEsol": [14.9, 15.7], "LDA": [16.2, 15.6]}, "reversed_state's_energy_meV_per_formula_unit": {"r²SCAN+rVV10": -6.4, "r²SCAN": -6.4, "PBEsol": -5.8, "LDA": -5.9}, "no_field": "In r²SCAN the band takes another way, or is too irregular for one.", "r²SCAN+rVV10": {"band": "It began as a straight one by the undistorted tetragonal structure, since a band by way of the relaxed tetragonal minimum was higher.", "anions'_mean_travel_against_the_cations_A": 0.567, "effective_charge_of_an_anion_over_that_travel_e": -1.95, "images": {"charge_switched_uC_per_cm2": [0.0, 7.1, 14.3, 23.2, 36.1, 45.3, 54.8, 67.7, 76.6, 84.9, 92.3, 99.2, 106.2], "energy_meV_per_formula_unit": [0.0, 8.2, 28.3, 52.3, 63.9, 62.2, 59.7, 64.2, 60.6, 45.9, 22.9, 2.3, -6.4], "largest_force_left_eV_per_A": 0.05}}, "top": {"r²SCAN+rVV10": {"a_b_c_A": [5.21, 5.069, 5.062], "volume_per_cation_site_A3": 33.41, "by_element": {"Y": {"coordination": 7.3, "bond_A": 2.289, "bader_charge_e": 2.26}, "Hf": {"coordination": 6.4, "bond_A": 2.129, "bader_charge_e": 2.74}, "W": {"coordination": 4.9, "bond_A": 1.893, "bader_charge_e": 3.12}, "O": {"coordination": 3.2, "bond_A": 2.123, "bader_charge_e": -1.36}}, "mean_anion_shifts_from_fluorite_A": {"tetragonal_along_a": 0.28, "polar_along_c": -0.07, "antipolar_along_c": -0.06}}, "gap_eV": {"r²SCAN+rVV10": 3.11, "HSE06": 4.18}}}, "with the layers changing roles": {"motion": "The spacer layers turn polar as the polar ones turn into spacers. Halfway is the Pbcn structure, or the tetragonal one where the antipolar shift vanishes.", "barrier_meV_per_formula_unit": {"r²SCAN+rVV10": 82.1, "r²SCAN": 54.9, "PBEsol": 79.6, "LDA": 125.3, "HSE06": 41.8}, "HSE06_along_the_band": {"about": "The r²SCAN+rVV10 top is image 8, where the start is 0. HSE06 was run on each inner image whose r²SCAN+rVV10 energy over the start is positive and exceeds 80% of HSE06's at that top, and its highest counts as its top. Its own path wasn't relaxed.", "energy_by_image_meV_per_formula_unit": {"2": 22.4, "3": 35.7, "4": 31.1, "5": 11.2, "6": -5.5, "7": 13.1, "8": 37.4, "9": 41.8, "10": 29.5}}, "another_way": "In r²SCAN+rVV10 this band keeps an antipolar shift halfway, as the Pbcn structure does. A second band to the same state, begun by the tetragonal structure, has a barrier of 65.0 meV per formula unit. So this route's other values aren't for the lowest way to that state.", "polarisation_uC_per_cm2": {"r²SCAN+rVV10": 53.4, "r²SCAN": 51.3, "PBEsol": 53.6, "LDA": 56.2}, "steepest_slope_as_a_field_there_and_back_MV_per_cm": {"r²SCAN+rVV10": [13.9, 14.7], "r²SCAN": [16.3, 14.5], "PBEsol": [13.2, 14.4], "LDA": [18.0, 19.2]}, "reversed_state's_energy_meV_per_formula_unit": {"r²SCAN+rVV10": 0.8, "r²SCAN": 1.0, "PBEsol": 0.7, "LDA": 0.5}, "antipolar_shift_near_halfway_A": {"r²SCAN+rVV10": 0.4, "r²SCAN": 0.4, "PBEsol": 0.4, "LDA": 0.39}, "r²SCAN+rVV10": {"anions'_mean_travel_against_the_cations_A": 0.57, "effective_charge_of_an_anion_over_that_travel_e": -1.95, "images": {"charge_switched_uC_per_cm2": [0.0, 9.8, 20.7, 31.6, 41.1, 48.6, 53.2, 58.1, 66.7, 75.0, 85.1, 96.5, 106.8], "energy_meV_per_formula_unit": [0.0, 13.9, 43.3, 70.0, 79.3, 72.1, 64.4, 73.0, 82.1, 74.7, 49.9, 15.9, 0.8], "largest_force_left_eV_per_A": 0.05}}, "top": {"r²SCAN+rVV10": {"a_b_c_A": [5.525, 5.011, 5.131], "volume_per_cation_site_A3": 35.51, "by_element": {"Y": {"coordination": 6.2, "bond_A": 2.245, "bader_charge_e": 2.26}, "Hf": {"coordination": 5.8, "bond_A": 2.085, "bader_charge_e": 2.73}, "W": {"coordination": 5.5, "bond_A": 1.909, "bader_charge_e": 3.17}, "O": {"coordination": 2.8, "bond_A": 2.081, "bader_charge_e": -1.36}}, "mean_anion_shifts_from_fluorite_A": {"tetragonal_along_a": 0.483, "polar_along_c": -0.083, "antipolar_along_c": 0.315}}, "gap_eV": {"r²SCAN+rVV10": 3.36, "HSE06": 4.43}}}, "across the cation planes": {"motion": "The threefold oxygens go on through a plane of cations, by the Pbcm structure. That moves charge the opposite way to the other two routes.", "barrier_meV_per_formula_unit": {"r²SCAN+rVV10": 162.6, "r²SCAN": 175.7, "PBEsol": 163.9, "LDA": 160.7, "HSE06": 193.2}, "polarisation_uC_per_cm2": {"r²SCAN+rVV10": 68.0, "r²SCAN": 69.5, "PBEsol": 67.9, "LDA": 67.5}, "steepest_slope_as_a_field_there_and_back_MV_per_cm": {"r²SCAN+rVV10": [17.8, 17.7], "r²SCAN": [19.0, 19.0], "PBEsol": [18.7, 18.7], "LDA": [18.9, 19.0]}, "reversed_state's_energy_meV_per_formula_unit": {"r²SCAN+rVV10": 0.9, "r²SCAN": 1.1, "PBEsol": 0.8, "LDA": 0.6}, "r²SCAN+rVV10": {"anions'_mean_travel_against_the_cations_A": 0.695, "effective_charge_of_an_anion_over_that_travel_e": -2.04, "images": {"charge_switched_uC_per_cm2": [0.0, 8.3, 19.3, 33.3, 49.6, 67.8, 85.9, 102.2, 116.3, 127.6, 136.0], "energy_meV_per_formula_unit": [0.0, 11.1, 45.5, 96.8, 143.8, 162.5, 144.3, 99.0, 47.8, 12.3, 0.9], "largest_force_left_eV_per_A": 0.08}}, "top": {"r²SCAN+rVV10": {"a_b_c_A": [5.269, 4.985, 4.965], "volume_per_cation_site_A3": 32.6, "by_element": {"Y": {"coordination": 6.7, "bond_A": 2.27, "bader_charge_e": 2.24}, "Hf": {"coordination": 6.2, "bond_A": 2.117, "bader_charge_e": 2.72}, "W": {"coordination": 5.7, "bond_A": 1.926, "bader_charge_e": 3.12}, "O": {"coordination": 3.0, "bond_A": 2.101, "bader_charge_e": -1.35}}, "mean_anion_shifts_from_fluorite_A": {"tetragonal_along_a": 0.367, "polar_along_c": 0.618, "antipolar_along_c": 0.617}}, "gap_eV": {"r²SCAN+rVV10": 2.89, "HSE06": 3.88}}}}, "easiest_uniform_route": {"r²SCAN+rVV10": "by the tetragonal structure or with the layers changing roles (within 2 meV)", "r²SCAN": "with the layers changing roles", "note": "r²SCAN+rVV10 counts the second band with the layers changing roles. The other methods have only the first bands."}, "lowest_free_path_found": {"search": "PET-MAD relaxed 14 paths, towards 3 reversed states. The one that was kept, by its r²SCAN+rVV10 top, began as the route by the tetragonal structure, taken as a moving front. It has 2 high summits in PET-MAD, of which r²SCAN+rVV10 refined 1. No path began from the second, lower band with the layers changing roles, which might have led to a lower one.", "barrier_meV_per_formula_unit": {"r²SCAN+rVV10": 52.0, "r²SCAN": 49.2, "PBEsol": 48.1, "HSE06": 43.2}, "r²SCAN+rVV10": {"barrier_eV_per_cell": 1.66, "barrier_over_the_lowest_uniform_one": 0.81, "rows_of_oxygen_at_the_top": {"under a fifth of the way": 2, "on their way": 6, "over four fifths of the way": 0}}, "top": {"r²SCAN+rVV10": {"a_b_c_A": [5.211, 5.084, 5.075], "volume_per_cation_site_A3": 33.61, "by_element": {"Y": {"coordination": 7.2, "bond_A": 2.295, "bader_charge_e": 2.26}, "Hf": {"coordination": 6.5, "bond_A": 2.126, "bader_charge_e": 2.73}, "W": {"coordination": 4.9, "bond_A": 1.873, "bader_charge_e": 3.13}, "O": {"coordination": 3.2, "bond_A": 2.12, "bader_charge_e": -1.36}}, "mean_anion_shifts_from_fluorite_A": {"tetragonal_along_a": 0.298, "polar_along_c": 0.107, "antipolar_along_c": 0.061}}, "gap_eV": {"r²SCAN+rVV10": 3.41, "HSE06": 4.5}}}, "changes": {"from": "HfO2, stress-free", "the barrier to uniform reversal by the tetragonal structure, in meV per formula unit": {"r²SCAN+rVV10": -21.3, "r²SCAN": -22.8, "PBEsol": -19.7, "LDA": -18.6, "HSE06": -21.7, "methods_agree_on_the_sign": "yes"}, "the barrier to uniform reversal with the layers changing roles, in meV per formula unit": {"r²SCAN+rVV10": -10.7, "r²SCAN": -10.6, "PBEsol": -10.7, "LDA": -9.3, "HSE06": -10.2, "methods_agree_on_the_sign": "yes"}, "the barrier to uniform reversal across the cation planes, in meV per formula unit": {"r²SCAN+rVV10": -5.1, "r²SCAN": -6.3, "PBEsol": -6.6, "LDA": -5.5, "HSE06": -6.9, "methods_agree_on_the_sign": "yes"}, "the barrier on the lowest free path found, in meV per formula unit": {"r²SCAN+rVV10": -8.9, "r²SCAN": -16.2, "PBEsol": -11.9, "methods_agree_on_the_sign": "yes among these, but there is no value in LDA", "note": "The two paths lead to different reversed states, by different routes, which the methods can rank differently."}, "the polarisation that reverses by the tetragonal structure, in μC/cm²": {"r²SCAN+rVV10": -0.8, "r²SCAN": -1.3, "PBEsol": -1.1, "LDA": -1.0, "methods_agree_on_the_sign": "yes"}, "the polarisation that reverses across the cation planes, in μC/cm²": {"r²SCAN+rVV10": -0.2, "r²SCAN": 0.2, "PBEsol": 0.2, "LDA": 0.1, "methods_agree_on_the_sign": "too close to tell"}}, "r²SCAN+rVV10_structure_at_the_top_by_the_tetragonal_structure": {"cell_A": [[10.419, 0.0, 0.0], [0.0, 10.138, 0.0], [0.0, 0.0, 10.123]], "fractional_positions": {"Y": "0.0006 0.9936 0.0205; 0.5015 0.5026 0.5239", "Hf": "0.9962 0.0030 0.5208; 0.9935 0.2442 0.2675; 0.0032 0.2484 0.7724; 0.9981 0.4908 0.0186; 0.9957 0.5075 0.5249; 0.9994 0.7511 0.2737; 0.0030 0.7425 0.7776; 0.2583 0.0027 0.2742; 0.2543 0.0030 0.7785; 0.2427 0.2478 0.0233; 0.2441 0.2415 0.5312; 0.2554 0.5020 0.7740; 0.2538 0.7515 0.0228; 0.2382 0.7537 0.5287; 0.4961 0.0048 0.0225; 0.4953 0.0017 0.5240; 0.5107 0.2463 0.2739; 0.5029 0.2514 0.7748; 0.5006 0.5030 0.0216; 0.5142 0.7560 0.2711; 0.5015 0.7477 0.7728; 0.7569 0.0003 0.2700; 0.7532 0.0011 0.7727; 0.7440 0.2468 0.0222; 0.7460 0.2458 0.5277; 0.7606 0.5049 0.2736; 0.7518 0.4975 0.7706; 0.7478 0.7509 0.0132; 0.7436 0.7506 0.5235", "W": "0.2653 0.5037 0.2787", "O": "0.1502 0.1138 0.1497; 0.1001 0.1417 0.4028; 0.1474 0.1098 0.6440; 0.1122 0.1317 0.8913; 0.0879 0.3512 0.1304; 0.1737 0.3900 0.3823; 0.0955 0.3605 0.6303; 0.1510 0.3775 0.8904; 0.1723 0.5964 0.1515; 0.1041 0.6296 0.3959; 0.1437 0.6125 0.6461; 0.1040 0.6248 0.9039; 0.1101 0.8432 0.1397; 0.1531 0.8857 0.3949; 0.0864 0.8567 0.6328; 0.1530 0.8680 0.8846; 0.3980 0.1408 0.1443; 0.3529 0.1324 0.3976; 0.3963 0.1344 0.6469; 0.3549 0.1225 0.9008; 0.3304 0.3991 0.1376; 0.4095 0.3931 0.3625; 0.3456 0.3792 0.6422; 0.4014 0.3736 0.8966; 0.4099 0.6352 0.1480; 0.3435 0.6289 0.3878; 0.3858 0.6425 0.6483; 0.3542 0.6208 0.9005; 0.3515 0.8906 0.1350; 0.4059 0.8791 0.3859; 0.3381 0.8932 0.6322; 0.3991 0.8745 0.8905; 0.6445 0.1183 0.1471; 0.6022 0.1237 0.4006; 0.6457 0.1147 0.6460; 0.6018 0.1269 0.8979; 0.5893 0.3638 0.1329; 0.6641 0.3670 0.3845; 0.6066 0.3612 0.6454; 0.6515 0.3757 0.8919; 0.6602 0.6185 0.1414; 0.6107 0.6311 0.3911; 0.6491 0.6250 0.6528; 0.6013 0.6270 0.8983; 0.6010 0.8698 0.1341; 0.6553 0.8758 0.3888; 0.5884 0.8641 0.6346; 0.6471 0.8752 0.8873; 0.8875 0.1273 0.1509; 0.8505 0.1283 0.3989; 0.8985 0.1354 0.6454; 0.8509 0.1271 0.8939; 0.8416 0.3786 0.1371; 0.9180 0.3878 0.3829; 0.8490 0.3884 0.6330; 0.9007 0.3743 0.8870; 0.9154 0.6184 0.1496; 0.8550 0.6327 0.3980; 0.8957 0.6363 0.6442; 0.8529 0.6187 0.8973; 0.8481 0.8681 0.1425; 0.9064 0.8868 0.3823; 0.8384 0.8949 0.6251; 0.8906 0.8674 0.8793"}}, "notes_on_the_results": {"doubts": ["In LDA no saddle was found near the free path's top, so it has no value there."]}, "run_times": ["tighter r²SCAN+rVV10 relaxations of the phases in our DFT code, 15 runs (96 atoms): 57 to 116 s each on 8 vCPUs (AMD EPYC 9755).", "one route's r²SCAN+rVV10 relaxations and elastic bands in our DFT code, with starts and steps from PET-MAD, 5 runs (96 atoms): 796 to 1,387 s each on 8 vCPUs (AMD EPYC 9755, AMD EPYC 9845).", "a search for paths with PET-MAD, and its r²SCAN+rVV10 saddles in our DFT code, 2 runs (96 atoms): 1,347 to 1,796 s each on 16 vCPUs (Intel Xeon 6975P-C).", "r²SCAN+rVV10 single points in our DFT code, with a search for lower electronic states and Bader charges (96 atoms): 2,164 s on 8 vCPUs (AMD EPYC 9755).", "the phases, bands and saddle relaxed again in r²SCAN, in our DFT code, with steps from PET-MAD (96 atoms): 2,591 s on 8 vCPUs (AMD EPYC 9755).", "tighter r²SCAN relaxations of the phases in our DFT code (96 atoms): 332 s on 8 vCPUs (AMD EPYC 9755).", "r²SCAN single points in our DFT code, with a search for lower electronic states (96 atoms): 886 s on 8 vCPUs (AMD EPYC 9755).", "the phases, bands and saddle relaxed again in PBEsol, in our DFT code, with steps from PET-MAD (96 atoms): 1,556 s on 8 vCPUs (AMD EPYC 9755).", "tighter PBEsol relaxations of the phases in our DFT code (96 atoms): 595 s on 8 vCPUs (AMD EPYC 9755).", "PBEsol single points in our DFT code, with a search for lower electronic states (96 atoms): 239 s on 8 vCPUs (AMD EPYC 9755).", "the phases, bands and saddle relaxed again in LDA, in our DFT code, with steps from PET-MAD (96 atoms): 2,096 s on 8 vCPUs (AMD EPYC 9755).", "tighter LDA relaxations of the phases in our DFT code (96 atoms): 238 s on 8 vCPUs (AMD EPYC 9755).", "LDA single points in our DFT code, with a search for lower electronic states (96 atoms): 216 s on 8 vCPUs (AMD EPYC 9755).", "HSE06 single points in our DFT code, with a search for lower electronic states, 2 runs (96 atoms): 82 to 104 s each on one H100.", "r²SCAN+rVV10 single points in our DFT code, with a search for lower electronic states and Berry phases (96 atoms): 2,557 s on 8 vCPUs (AMD EPYC 9755).", "r²SCAN single points in our DFT code, with a search for lower electronic states and Berry phases (96 atoms): 2,697 s on 8 vCPUs (AMD EPYC 9755).", "PBEsol single points in our DFT code, with a search for lower electronic states and Berry phases (96 atoms): 821 s on 8 vCPUs (AMD EPYC 9755).", "LDA single points in our DFT code, with a search for lower electronic states and Berry phases (96 atoms): 803 s on 8 vCPUs (AMD EPYC 9755).", "r²SCAN+rVV10 single points in our DFT code, with a search for lower electronic states, 3 runs (96 atoms): 304 to 425 s each on 8 vCPUs (AMD EPYC 9755)."]}